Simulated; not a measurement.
{"formula": "Mg3ZnO4", "space_group": "P-43m", "property": "point defect", "of": {"defect": "Li on Mg's site"}, "method": {"name": "r²SCAN supercell at one k-point, searched from several starting structures in PBEsol, relaxed in VASP, given its energies by single points in our DFT code, corrected for its size, and set against HSE06's band edges", "program": "VASP 6.6.1 for the supercells' structures, with our DFT code for their energies, our DFT code for the band edges and the permittivity, and pydefect 0.10.1 for the correction", "known_error": "Twenty-four acceptors' levels were 0.26 eV from measured ones on average, and mostly too deep, and localised holes were up to 0.8 eV too deep; formation energies were 0.5 eV off for Schottky and Frenkel pairs, nearly all in halides, and a like calculation of neutral oxygen vacancies was 0.8 eV off. All those tests but the oxygen vacancies' had VASP's energies for the supercells, and not our DFT code's. The cells weren't relaxed again in our DFT code, which would usually change the energies only slightly. A capture's relaxation and emission peak are more sensitive to that."}, "notes": ["The remaining notes are on the crystal's structure and ground state.", "The gap in r²SCAN is typically 20 to 30% too narrow, by our tests."], "caution": "Some of these results are doubtful; see the notes after them.", "values": {"host_band_gap_eV": 4.45, "stable_charges": [0, -1], "further_charges_may_be_stable": true, "transition_levels": [{"charges": "0/-1", "above_valence_band_eV": 1.79, "below_conduction_band_eV": 2.66, "kind": "hole localised at the defect"}], "formation_energy_with_fermi_level_at_valence_band_top_eV": {"+1": null, "0": 1.23, "-1": 3.02}, "formation_energy_with_fermi_level_in_mid_gap_eV": 0.79, "growth_for_these_energies": {"favours_the_defect": "most", "chemical_potentials_from_elements_at_0_K_eV": {"Li": -2.47, "Mg": -4.85}, "in_equilibrium_with": ["the phases into which the crystal would decompose, in its place", "O₂ gas at 1000 K and 1 bar", "solid MgO from the Materials Project", "solid ZnO from the Materials Project", "solid Li₁₀Zn₄O₉ from the Materials Project"]}, "unpaired_electrons": {"0": 1, "-1": 0}, "capture_of_a_carrier": {"charge_before": 0, "captures": "electron", "zero_phonon_line_eV": 2.66, "relaxation_energy_eV": 1.01, "mean_phonon_energy_meV": 56, "huang_rhys_factor": 18.1, "classical_barrier_to_nonradiative_capture_eV": 0.67, "emission_peak_if_radiative_eV": 1.65, "emission_width_at_300_K_eV": 0.63}}, "structure": {"cell": {"a": 4.557}, "sites": [["Mg", "3c", 0, 0.5, 0.5], ["Zn", "1a", 0, 0, 0], ["O", "4e", 0.2518, 0.2518, 0.2518]], "relaxed_in": "r²SCAN", "starting_structure": "a calculated one from the Alexandria database"}, "ground_state": {"method": "r²SCAN", "program": "our DFT code", "energy_above_hull_meV_per_atom": 107, "magnetic_order": "none"}, "notes_on_the_results": {"notes": ["Charges from +3 to −1 were calculated, in a supercell of 72 atoms whose images lie 10.2 Å apart. There, at one mean-value k-point, away from Γ, VASP relaxed 17 defect structures with PBEsol, and then, with r²SCAN, the best at each charge that the defect held. A relaxation stops, often at its first step in the second functional, once it is predicted to gain under 4 meV more in the first or 8 meV in the second, and that gain is counted. One that runs out of steps may have up to 50 meV left. The size correction (after Kumagai and Oba) uses a static permittivity of 6.3.", "Aligned by the mean electrostatic potential, HSE06's valence-band top lies 0.87 eV below r²SCAN's, and its conduction-band bottom 0.23 eV above r²SCAN's, whose gap is 3.36 eV with the supercell's settings. Unless it is said below, a deep level stays put while those edges move, so its depth changes by that edge's shift.", "The formation energies and levels are from single points in our DFT code with r²SCAN, at the same k-point, on the structures that VASP relaxed: the perfect cell's and the defect's at charges of +1, 0 and −1, and also as the trapped hole distorts it. The elements' energies are our DFT code's too, as the chemical potentials are. The structures, the spins, the orbitals that decide which states count and the relaxation that follows a capture are VASP's. So are r²SCAN's own gap and band edges above, and the energy by which the perfect crystal traps a carrier, which therefore compares only roughly with the energies here.", "At the level (0/−1) the hole is localised on a single O (one with 1 Li, 2 Mg and 1 Zn neighbours). Its energy is taken from the orbital that it empties, in the distorted cell with that orbital filled, since r²SCAN would spread it out, and moves with the valence-band top from r²SCAN to HSE06. It isn't known whether the defect can turn positive, since no starting structure put a second hole into the first one's distortion.", "At a charge of −1, it has 4 O at 1.97 to 2.01 Å, where Mg had 4 O at 1.97 Å. At a charge of 0 the defect has the localised hole. 76% of its orbital is on one O. The O's 2 bonds to Mg, of 1.94 Å, lengthen by 0.08 Å, its bond to Zn, of 1.94 Å, lengthens by 0.05 Å, and its bond to Li, of 1.97 Å, lengthens by 0.55 Å. The O moves 0.29 Å relative to those neighbours.", "At a charge of +1 it or the atoms near it can rearrange, but the best such structure that was found didn't come out stable: it has 4 O at 1.87 to 1.92 Å, where Mg had 4 O at 1.97 Å, and lies 0.3 Å off the site, and 2 O atoms have moved 0.9 Å off their sites, and two O have formed a bond of 1.52 Å.", "These energies put the crystal 107 meV per atom above its competing phases of other formulas, so it is taken as level with them, which narrows the chemical potentials' range or fixes them.", "At a charge of 0 the defect can capture an electron from the conduction-band bottom, which frees 2.66 eV. The atoms then move, by 2.1 amu^½ Å in mass-weighted distance, and give 1.01 eV to phonons, so the emission peaks at 1.65 eV. Of that relaxation, 0.32 eV is the correction for the cell's size, mostly for the ions' polarisation beyond it. The motion and its forces are only those within the cell. By the forces that set off that motion, the phonons' mean energy is 56 meV, and so the Huang–Rhys factor is 18. That makes the band 0.56 eV wide at half its height in the cold, and 0.63 eV at 300 K. The two states' parabolas cross 0.67 eV up, which is the classical barrier to capture without light. Any error in HSE06's gap passes into these energies. Stiff modes rule the phonons' mean energy, so the Huang–Rhys factor is a lower bound. In our tests in GaN, this method's emission peaks were 0.15 to 0.9 eV too low.", "By this method a hole also traps itself in the perfect crystal, by 0.42 eV, so no more than the rest of its depth binds it to the defect.", "O₂ is taken as no richer than at 1000 K and 1 bar, and all else is at 0 K. With the Fermi level less than 1.43 eV below the conduction-band bottom its energy is below zero, so it would form until it had pushed the Fermi level back. No growth is in equilibrium with so unstable a crystal. Its own atoms' chemical potentials are on average 0.11 eV higher than those that are used, and one element's may be many times that, which would shift the formation energies, but not the levels.", "Only the nearest neighbours are listed, so longer bonds may be left out. HSE06 often makes so wide a gap too narrow, by a few tenths of an eV or, in the widest, by over 2 eV, so levels may lie further from one edge or both than is given, and one just inside the true gap may be missed. The edges' error also passes into the formation energies of charged states, and of those with a shallow or localised carrier.", "With two or more holes, this defect may have a lower structure than the search found, since two O atoms can then bond, and not every pair was tried. So the values that this is likeliest to change aren't given, and the others are for the structures that were found.", "The remaining notes are on the crystal's structure and ground state.", "Another structure of this formula, one from the Materials Project in space group Pm-3m, lies 85 meV per atom below the crystal."]}, "run_times": {"this_property": ["Our DFT code, r²SCAN single point (8 atoms, 5×5×5 k-mesh): 5 s on 4 vCPUs (AMD EPYC).", "Our DFT code, HSE06 single point with band energies (8 atoms, 54 k-points, bands at 1 k-point): 9 s on 16 vCPUs (AMD EPYC).", "Our DFT code, r²SCAN single point with band energies (8 atoms, 256 k-points, bands at 4 k-points): 7 s on 4 vCPUs (AMD EPYC).", "Our DFT code, r²SCAN DFPT Γ-point phonons, permittivity and Born charges with their ground state (8 atoms, 5×5×5 k-mesh, further k-points of its own for the field's response): 24 s on 4 vCPUs (AMD EPYC).", "pydefect, finite-size charge corrections, 20 runs: 2 to 4 s each on 4 vCPUs (AMD EPYC), summing to 45 s.", "Our DFT code, r²SCAN single point, 5 runs (72 atoms, 1 k-point): from 17 s (charged cell) to 41 s (spin-polarised) on 4 vCPUs (Intel Xeon), summing to 2.5 min.", "Our DFT code, r²SCAN single point with band energies (8 atoms, 256 k-points, bands at 19 k-points): 6 s on 4 vCPUs (Intel Xeon).", "Its runs, timed or not, include those on the perfect crystal, and any on an element, but not those behind its hull of competing phases."]}}